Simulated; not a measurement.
{"formula": "ScP3O9", "space_group": "Cc", "property": "surface energy and band edges", "of": {"face": "(1 1 1)", "terminations": ["2 O, with PO at 1.26 Å beneath it as cut", "O, with O at 0.20 Å and O at 0.48 Å beneath it as cut"]}, "method": {"name": "r²SCAN on a slab", "program": "dft"}, "notes": ["The cut isn't flat, but goes round some atoms.", "The cut breaks 4.6 Sc–O (2.08 to 2.11 Å) and 1.2 P–O (1.58 Å) bonds per nm², for the two new faces together.", "The slab's two sides differ, so its energy and stress are their means, and any pair of numbers is in the order of the terminations.", "The slab is bare and stoichiometric. A learned potential (PET-OMat) chose its cut.", "The remaining notes are on the crystal's structure and ground state.", "The gap in r²SCAN is typically 20 to 30% too narrow, by our tests."], "caution": "Some of these results are doubtful; see the notes after them.", "values": {"mean_surface_energy_J_per_m2": null, "ionisation_energy_eV": null, "electron_affinity_eV": null}, "structure": {"cell": {"a": 13.619, "b": 6.569, "c": 9.718, "beta": 127.13}, "sites": [["Sc", "4a", 0, 0.2358, 0], ["P", "4a", 0.1439, 0.1044, 0.829], ["P", "4a", 0.2417, 0.4329, 0.7285], ["P", "4a", 0.3543, 0.0851, 0.6691], ["O", "4a", 0.0397, 0.1228, 0.8393], ["O", "4a", 0.1285, 0.0444, 0.2018], ["O", "4a", 0.1536, 0.4182, 0.0952], ["O", "4a", 0.1709, 0.323, 0.7908], ["O", "4a", 0.2599, 0.2615, 0.6295], ["O", "4a", 0.2692, 0.067, 0.0145], ["O", "4a", 0.3621, 0.4905, 0.3824], ["O", "4a", 0.3974, 0.0217, 0.3318], ["O", "4a", 0.4488, 0.1678, 0.653]], "relaxed_in": "r²SCAN", "starting_structure": "a calculated one from the Materials Cloud three-dimensional crystals database, as copied in the data set Massive Atomic Diversity", "slab": {"atoms": 130, "thickness_A": 20.0, "surface_cell": {"a": 7.56, "b": 11.73, "gamma": 78.0}}}, "ground_state": {"method": "r²SCAN", "program": "dft", "energy_above_hull_meV_per_atom": 8, "magnetic_order": "none"}, "notes_on_the_results": {"notes": ["As cut, the slab has an electric field inside, from a polar cut or from charge that passes between its sides, and it wasn't relaxed. Another termination of this face needn't have one. Such a field tilts a slab's levels, and makes its energy depend on its thickness. So its figures are unreliable, and none is given as a value.", "The remaining notes are on the crystal's structure and ground state.", "The crystal lies 8 meV per atom above another structure of this formula, one from the Materials Project in space group I-43d."], "on_the_method": {"known_error": "None applies, since it gives no value."}}, "run_times": {"this_property": ["The learned potential PET-OMat, first guess at the structure, which DFT may not use (26 atoms): 10 s on 4 vCPUs (AMD EPYC).", "The learned potential PET-OMat, screening and relaxations of candidate slabs, 7 runs: from 2.6 min (at most 128 atoms, 1 face) to 16 min (at most 128 atoms, 12 faces) on 16 vCPUs, summing to 39 min.", "r²SCAN single point, 18 runs: from 22 s (78 atoms, 9 k-points, cell with vacuum) to 12 min (130 atoms, 36 k-points, cell with vacuum) on 16 vCPUs, summing to 65 min.", "r²SCAN single point, 6 runs (26 atoms): from 22 s to 59 s (both of those: 42 k-points) on 4 vCPUs, summing to 3.5 min.", "r²SCAN single point with band energies, 2 runs (26 atoms, bands at 1 k-point): 14 s (18 k-points) and 19 s (30 k-points) on 4 vCPUs (Intel Xeon).", "HSE06 single point with band energies (26 atoms, 18 k-points, bands at 2 k-points): 23 s on 16 vCPUs (AMD EPYC).", "Together these used 28 vCPU-hours.", "These runs were for 6 cuts of its faces together."]}}